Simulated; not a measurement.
{"formula": "K3Bi3USe8", "space_group": "R-3m", "property": "effective masses", "method": {"name": "r²SCAN+rVV10 without spin–orbit coupling or phonons, as the bare bands' conductivity masses, averaged over each edge's carriers at 300 K", "program": "The DFT code and BoltzTraP2 26.3.1"}, "notes": ["A carrier's mass is the harmonic mean over directions.", "The distance to the next band is the least at one k-point, among the states within 0.1 eV of the edge.", "The masses are averaged over magnetic domains.", "The moments are held in their order, which a real crystal may have lost at 300 K. Another order, even of nearly the same energy, can halve or double a heavy mass.", "Values are capped at 50 mₑ. A heavier mass is only rough, and the interpolation's noise can make it far too light.", "In reality an actinide's 5f bands are much changed by spin–orbit coupling and by correlation, which are left out, so the figures for any edge that is made of them are only a rough guide.", "The remaining notes are on the crystal's structure and ground state.", "A partly filled 5f shell has several states in r²SCAN, and a calculation can end in one that is up to 0.1 eV per atom above the lowest, with another gap and another ranking of the magnetic orders.", "The ground state's moments on uranium are the spins alone, without the orbital moments that spin–orbit coupling brings. The real moments on uranium, and their order, may be quite different, or they may vanish.", "r²SCAN puts the filled 5f levels of uranium too high and the empty ones too low, so the real gap may be much wider than r²SCAN's.", "The ground state's band edges weren't searched for again with spin–orbit coupling, so its gap with that may be too wide. The ground state's two gaps alone don't show whether spin–orbit coupling has inverted the bands.", "With spin–orbit coupling a gap in r²SCAN+rVV10 is usually too narrow, unless the bands are inverted, so it needn't be nearer the real one than the gap without.", "r²SCAN+rVV10 can choose the wrong magnetic order, or give one to a crystal that really has none."], "caution": "Some of these results are doubtful; see the notes after them.", "values": {"electron_mass_mₑ": 9.5, "electron_masses_by_direction_mₑ": {"in the ab plane": 7.4, "along c": 22}, "electron_density_of_states_mass_mₑ": 5.5, "effective_density_of_conduction_states_at_300_K_per_cm3": 3.2e+20, "distance_to_the_next_conduction_band_of_its_spin_eV": 0.01, "hole_mass_mₑ": 16, "hole_masses_by_direction_mₑ": {"in the ab plane": 11, "along c": "over 50"}, "hole_density_of_states_mass_mₑ": 9.9, "effective_density_of_valence_states_at_300_K_per_cm3": 7.8e+20, "distance_to_the_next_valence_band_of_its_spin_eV": 0.0}, "structure": {"cell": {"a": 8.442, "c": 23.144}, "sites": [["K", "9d", 0.5, 0, 0.5], ["Bi", "9e", 0.5, 0, 0], ["U", "3a", 0, 0, 0], ["Se", "6c", 0, 0, 0.2615], ["Se", "18h", 0.1621, 0.8379, 0.0692]], "relaxed_in": "r²SCAN+rVV10", "starting_structure": "a calculated one from the Alexandria database"}, "ground_state": {"method": "r²SCAN+rVV10", "program": "dft", "energy_above_hull_meV_per_atom": 5, "magnetic_order": "antiferromagnetic"}, "notes_on_the_results": {"notes": ["Spin–orbit coupling, which is left out, takes much of r²SCAN+rVV10's gap, so the real masses may be far from these, and even several times lighter.", "Holes: 10.9 mₑ in the ab plane and 170 along c, with a harmonic mean of 15.8. Their density-of-states mass, with all bands and valleys, is 9.89 mₑ. At the edge's own wavevector, the next band of its spin lies 0.07 eV lower. Among the states within 0.1 eV of the edge, that vertical distance falls to zero.", "The gap of these bands, 1.01 eV, is well under HSE06's, 2.10, so their edges may be other states than the real ones, or have other shapes.", "The magnetic cell is twice as large as the crystal's primitive cell. That folds the bands, so the next band can be the same one, brought from another wavevector.", "The remaining notes are on the crystal's structure and ground state.", "In its magnetic order, a distortion strains the crystal by up to 0.3%, which is averaged out in the structure that is given."], "on_the_method": {"known_error": "We have no test on magnets or on bands as narrow as its electrons' and holes', whose masses depend strongly on the functional, and whose real carriers often hop as small polarons."}}, "run_times": {"this_property": ["r²SCAN+rVV10 single point with band energies, 6 runs (30 atoms, 48 k-points, spin-polarised): from 2.3 min (bands at 1 k-point) to 6.2 min (bands at 151 k-points) on 16 vCPUs, summing to 25 min.", "BoltzTraP2, band interpolation and Boltzmann transport (30 atoms, 12 bands, 208 irreducible k-points): 5 s on 4 vCPUs (AMD EPYC).", "Together these used 6.6 vCPU-hours."]}}